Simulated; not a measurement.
{"pair": "F–Rh", "atomic_numbers": [9, 45], "series": ["Short-range repulsion between F and another atom", "Short-range repulsion between Rh and another atom"], "about": "The energy of two neutral atoms as they're pushed together, over that of the separate atoms in the same method. It sets how an ion scatters and slows in plasma etching, sputtering and implantation. Each value is that of the lowest electronic state found with the nuclei at rest. A real collision can be too fast to stay in that state, and can eject electrons, and in a solid the neighbours change the last few eV.", "method": "All-electron calculations in PySCF, spin-unrestricted, with scalar relativity (spin-free X2C), Gaussian nuclei, density fitting and no spin–orbit coupling. The basis is Dyall's uncontracted all-electron triple-zeta one, to which we added even-tempered diffuse functions, and d and f functions in its gaps. It has no counterpoise correction. Of the functionals, r²SCAN is the main one, and only ωB97M-V has a term for dispersion.", "search": "At each distance r²SCAN searched the spins and the numbers of filled σ, π, δ and φ orbitals, in the like double-zeta basis, with real orbitals and the symmetry C2v. It moved one electron at a time, tried the neighbouring distances' configurations and orbitals, and tried opposite spins on the two atoms. The other methods ranked up to twelve of its configurations within 2 eV of its lowest, in that basis. Its own lowest few and each of theirs were then run in the triple-zeta basis, where each method gives its lowest. They all start from r²SCAN's orbitals, so they can miss a state that it puts higher or lacks, as where Hartree–Fock would part the two spins further, or slide into another of the same symmetry. No solution's stability was tested, so one may be a saddle point, and too high. For each free atom, up to eight within 2 eV were run in every method. A d-block atom was also run from every high-spin filling of its s and d orbitals, and of their hybrids. Under about 100 eV, Hartree–Fock then made a like search of its own for the pair, and gives the lower of its two results. MP2 and CCSD(T) weren't run on that search's states.", "correlated_methods": "CCSD(T) is unrestricted MP2 in the triple-zeta basis, plus the difference between CCSD(T) and MP2 in the double-zeta one, without its highest empty orbitals. For the pair it's the lowest over the configurations that are lowest in r²SCAN, ωB97M-V or MP2. A run with an amplitude over 0.6 has broken down, and isn't counted, for the pair or for an atom. CCSD(T) also needs the same Hartree–Fock determinant in both bases. So under 100 eV it isn't given where a jump in the difference between their MP2 correlation energies suggests otherwise, as at about 0.2% of points. MP2 and CCSD(T) correlate the outer 34 of the 54 electrons, and are given only at distances where a gap still lies between those and the rest. In MP2 tests of four heavy pairs that freeze shallow shells, that raised the repulsion by up to 4% at 20 to 110 eV, and by up to 16% at a few eV.", "formulas": "ZBL, Kr–C and Molière aren't calculations of this pair. They're the general screened Coulomb formulas that simulators of sputtering and implantation use, with the last two on Firsov's screening length, as in SDTrimSP's manual (Mutzke et al., report IPP 2019-02).", "numerical_checks": "A sample of 89 pairs was searched again, about twice as widely. Atoms with open d shells are the hardest to search, and there is one such atom in 39 of those pairs, and two in 14. Of the sample's 1845 distances, the second search was over 0.05 eV lower at 5 (at worst by 0.08 eV, for Mg–La at 2.2 Å, or 4% of its energy of 2.11 eV), and the first at 4 (at worst by 0.12 eV, for Br–Zr at 2 Å, or 7.1% of its energy of -1.67 eV). At 24 test geometries of 12 pairs, a much finer grid, exact integrals on the same density, and dropping fewer nearly dependent functions each moved r²SCAN's repulsion by at most 0.004 eV, and at most 0.7%.", "lab_check": "This sort of pair hasn't been checked against measurements, which we have only for pairs of noble gases. Pairs of noble gases missed our check against 26 curves of 14 pairs, which were fitted to the scattering of fast beams between 1954 and 1974, and mostly come from one review (Leonas, Sov. Phys. Usp. 15, 266 (1973)). At the middles of those curves, from 0.4 to 78 eV, r²SCAN's closest approach is off by a mean 5.4% (the mark was 5%, the signed mean is +3.7% and the worst 13%), CCSD(T)'s by 5.4% and the ZBL formula's by 9.7%. In its changes between pairs, of a mean 0.61 Å, r²SCAN is off by 21% (the mark was a third), with the right sign in 219 of the 222 over 0.1 Å.", "free_atoms_in_r²SCAN": {"F": {"spin": 1, "highest_filled_level_eV": -10.77}, "Rh": {"spin": 3, "highest_filled_level_eV": -4.94, "spin_in_other_methods": {"LDA": 1, "MP2": 1}}}, "energies_eV": [{"distance_Å": 0.2, "r²SCAN": 7652.7, "LDA": 7640.3, "PBE0": 7651.4, "ωB97M-V": 7653.8, "Hartree–Fock": 7661.3, "ZBL": 7572.5, "Kr–C": 7489.8, "Molière": 7256.6}, {"distance_Å": 0.25, "r²SCAN": 4742.4, "LDA": 4731.8, "PBE0": 4741.2, "ωB97M-V": 4743.1, "Hartree–Fock": 4749.2, "ZBL": 4706.9, "Kr–C": 4696.5, "Molière": 4636.5}, {"distance_Å": 0.3, "r²SCAN": 3084.5, "LDA": 3075.4, "PBE0": 3083.6, "ωB97M-V": 3085.2, "Hartree–Fock": 3090.1, "MP2": 3085.3, "CCSD(T)": 3086.2, "ZBL": 3094.1, "Kr–C": 3115.6, "Molière": 3162.3}, {"distance_Å": 0.35, "r²SCAN": 2104.9, "LDA": 2096.8, "PBE0": 2104.1, "ωB97M-V": 2105.6, "Hartree–Fock": 2109.5, "MP2": 2105.3, "CCSD(T)": 2106.0, "ZBL": 2119.8, "Kr–C": 2150.7, "Molière": 2258.1}, {"distance_Å": 0.4, "r²SCAN": 1497.8, "LDA": 1490.5, "PBE0": 1497.1, "ωB97M-V": 1498.5, "Hartree–Fock": 1501.7, "MP2": 1498.1, "CCSD(T)": 1498.7, "ZBL": 1500.1, "Kr–C": 1530.0, "Molière": 1666.4}, {"distance_Å": 0.45, "r²SCAN": 1095.3, "LDA": 1089.0, "PBE0": 1094.7, "ωB97M-V": 1095.9, "Hartree–Fock": 1098.6, "MP2": 1095.3, "CCSD(T)": 1095.9, "ZBL": 1089.6, "Kr–C": 1114.7, "Molière": 1259.8}, {"distance_Å": 0.5, "r²SCAN": 804.1, "LDA": 798.6, "PBE0": 803.3, "ωB97M-V": 804.3, "Hartree–Fock": 806.0, "MP2": 803.8, "CCSD(T)": 804.0, "ZBL": 808.6, "Kr–C": 828.4, "Molière": 969.7}, {"distance_Å": 0.6, "r²SCAN": 431.6, "LDA": 427.3, "PBE0": 430.9, "ωB97M-V": 431.5, "Hartree–Fock": 432.2, "MP2": 430.8, "CCSD(T)": 430.9, "ZBL": 468.7, "Kr–C": 479.8, "Molière": 597.0}, {"distance_Å": 0.7, "r²SCAN": 239.7, "LDA": 236.0, "PBE0": 239.1, "ωB97M-V": 239.4, "Hartree–Fock": 240.3, "MP2": 238.8, "CCSD(T)": 239.0, "ZBL": 286.1, "Kr–C": 292.3, "Molière": 380.5}, {"distance_Å": 0.8, "r²SCAN": 139.4, "LDA": 136.0, "PBE0": 139.0, "ωB97M-V": 139.2, "Hartree–Fock": 141.2, "MP2": 138.8, "CCSD(T)": 139.2, "ZBL": 181.5, "Kr–C": 185.0, "Molière": 248.3}, {"distance_Å": 0.9, "r²SCAN": 83.35, "LDA": 80.22, "PBE0": 83.15, "ωB97M-V": 83.33, "Hartree–Fock": 86.33, "MP2": 82.72, "CCSD(T)": 83.42, "ZBL": 118.6, "Kr–C": 120.6, "Molière": 164.8}, {"distance_Å": 1.0, "r²SCAN": 49.7, "LDA": 46.82, "PBE0": 49.61, "ωB97M-V": 49.81, "Hartree–Fock": 52.99, "MP2": 49.24, "CCSD(T)": 49.87, "ZBL": 79.37, "Kr–C": 80.51, "Molière": 110.8}, {"distance_Å": 1.1, "r²SCAN": 28.66, "LDA": 25.99, "PBE0": 28.66, "ωB97M-V": 28.85, "Hartree–Fock": 32.12, "MP2": 28.2, "CCSD(T)": 28.83, "ZBL": 54.2, "Kr–C": 54.71, "Molière": 75.23}, {"distance_Å": 1.2, "r²SCAN": 15.42, "LDA": 12.95, "PBE0": 15.53, "ωB97M-V": 15.66, "Hartree–Fock": 19.0, "MP2": 14.95, "CCSD(T)": 15.58, "ZBL": 37.66, "Kr–C": 37.71, "Molière": 51.53}, {"distance_Å": 1.3, "r²SCAN": 7.204, "LDA": 4.947, "PBE0": 7.404, "ωB97M-V": 7.47, "Hartree–Fock": 10.82, "MP2": 6.818, "CCSD(T)": 7.382, "ZBL": 26.58, "Kr–C": 26.29, "Molière": 35.54}, {"distance_Å": 1.4, "r²SCAN": 2.213, "LDA": 0.162, "PBE0": 2.389, "ωB97M-V": 2.288, "Hartree–Fock": 5.505, "MP2": 2.064, "CCSD(T)": 2.42, "ZBL": 19.02, "Kr–C": 18.49, "Molière": 24.66}, {"distance_Å": 1.5, "r²SCAN": -0.809, "LDA": -2.717, "PBE0": -0.667, "ωB97M-V": -0.842, "Hartree–Fock": 2.278, "MP2": -0.958, "CCSD(T)": -0.558, "ZBL": 13.8, "Kr–C": 13.1, "Molière": 17.2}, {"distance_Å": 1.6, "r²SCAN": -2.562, "LDA": -4.31, "PBE0": -2.4, "ωB97M-V": -2.648, "Hartree–Fock": 0.313, "MP2": -2.692, "CCSD(T)": -2.338, "ZBL": 10.13, "Kr–C": 9.34, "Molière": 12.05}], "closest_approach": {"about": "The turning point of a head-on collision with that energy in the centre-of-mass frame, by interpolating each method's energies.", "values": [{"energy_eV": 1, "distance_Å": {"r²SCAN": 1.434, "LDA": 1.378, "PBE0": 1.439, "ωB97M-V": 1.435, "Hartree–Fock": 1.55, "MP2": 1.43, "CCSD(T)": 1.441, "ZBL": 2.474, "Kr–C": 2.291, "Molière": 2.326}, "formulas'_errors_in_%_of_r²SCAN's_distance": {"ZBL": 72.5, "Kr–C": 59.8, "Molière": 62.2}, "of_the_methods_but_Hartree–Fock": {"spread_in_%_of_r²SCAN's_distance": 4.4, "against_ZBL": "all stop the atoms closer together"}}, {"energy_eV": 3, "distance_Å": {"r²SCAN": 1.381, "LDA": 1.335, "PBE0": 1.385, "ωB97M-V": 1.383, "Hartree–Fock": 1.475, "MP2": 1.376, "CCSD(T)": 1.385, "ZBL": 2.031, "Kr–C": 1.946, "Molière": 2.0}, "formulas'_errors_in_%_of_r²SCAN's_distance": {"ZBL": 47.2, "Kr–C": 40.9, "Molière": 44.9}, "of_the_methods_but_Hartree–Fock": {"spread_in_%_of_r²SCAN's_distance": 3.7, "against_ZBL": "all stop the atoms closer together"}}, {"energy_eV": 10, "distance_Å": {"r²SCAN": 1.26, "LDA": 1.231, "PBE0": 1.263, "ωB97M-V": 1.264, "Hartree–Fock": 1.313, "MP2": 1.255, "CCSD(T)": 1.262, "ZBL": 1.604, "Kr–C": 1.58, "Molière": 1.653}, "formulas'_errors_in_%_of_r²SCAN's_distance": {"ZBL": 27.3, "Kr–C": 25.4, "Molière": 31.1}, "of_the_methods_but_Hartree–Fock": {"spread_in_%_of_r²SCAN's_distance": 2.6, "against_ZBL": "all stop the atoms closer together"}}, {"energy_eV": 30, "distance_Å": {"r²SCAN": 1.092, "LDA": 1.077, "PBE0": 1.092, "ωB97M-V": 1.093, "Hartree–Fock": 1.113, "MP2": 1.089, "CCSD(T)": 1.093, "ZBL": 1.265, "Kr–C": 1.263, "Molière": 1.346}, "formulas'_errors_in_%_of_r²SCAN's_distance": {"ZBL": 15.8, "Kr–C": 15.7, "Molière": 23.3}, "of_the_methods_but_Hartree–Fock": {"spread_in_%_of_r²SCAN's_distance": 1.5, "against_ZBL": "all stop the atoms closer together"}}, {"energy_eV": 100, "distance_Å": {"r²SCAN": 0.864, "LDA": 0.858, "PBE0": 0.864, "ωB97M-V": 0.864, "Hartree–Fock": 0.87, "MP2": 0.863, "CCSD(T)": 0.864, "ZBL": 0.942, "Kr–C": 0.946, "Molière": 1.026}, "formulas'_errors_in_%_of_r²SCAN's_distance": {"ZBL": 9.0, "Kr–C": 9.4, "Molière": 18.7}, "of_the_methods_but_Hartree–Fock": {"spread_in_%_of_r²SCAN's_distance": 0.7, "against_ZBL": "all stop the atoms closer together"}}, {"energy_eV": 300, "distance_Å": {"r²SCAN": 0.661, "LDA": 0.659, "PBE0": 0.661, "ωB97M-V": 0.661, "Hartree–Fock": 0.661, "MP2": 0.66, "CCSD(T)": 0.661, "ZBL": 0.69, "Kr–C": 0.695, "Molière": 0.755}, "formulas'_errors_in_%_of_r²SCAN's_distance": {"ZBL": 4.4, "Kr–C": 5.1, "Molière": 14.2}, "of_the_methods_but_Hartree–Fock": {"spread_in_%_of_r²SCAN's_distance": 0.3, "against_ZBL": "all stop the atoms closer together"}}, {"energy_eV": 1000, "distance_Å": {"r²SCAN": 0.4647, "LDA": 0.4638, "PBE0": 0.4646, "ωB97M-V": 0.4648, "Hartree–Fock": 0.4652, "MP2": 0.4647, "CCSD(T)": 0.4648, "ZBL": 0.4641, "Kr–C": 0.4679, "Molière": 0.494}, "formulas'_errors_in_%_of_r²SCAN's_distance": {"ZBL": -0.1, "Kr–C": 0.7, "Molière": 6.3}, "of_the_methods_but_Hartree–Fock": {"spread_in_%_of_r²SCAN's_distance": 0.2, "against_ZBL": "they disagree on the sign"}}, {"energy_eV": 3000, "distance_Å": {"r²SCAN": 0.3035, "LDA": 0.3031, "PBE0": 0.3034, "ωB97M-V": 0.3035, "Hartree–Fock": 0.3037, "MP2": 0.3035, "CCSD(T)": 0.3035, "ZBL": 0.3039, "Kr–C": 0.3049, "Molière": 0.3074}, "formulas'_errors_in_%_of_r²SCAN's_distance": {"ZBL": 0.1, "Kr–C": 0.5, "Molière": 1.3}, "of_the_methods_but_Hartree–Fock": {"spread_in_%_of_r²SCAN's_distance": 0.1, "against_ZBL": "all stop the atoms closer together"}}]}, "momentum_transfer_cross_section": {"about": "The classical scattering integral of 1 − cos θ over the impact area, at that energy in the centre-of-mass frame, by our own quadrature. A calculated curve counts only where it's positive, so the pair's attraction is left out. The nuclear stopping is the energy that the moving atom loses to one at rest, integrated over the impact area, and so is that area times half its loss in a head-on collision. It's for the elements' mean masses, and leaves out electronic stopping.", "values": [{"energy_eV": 100, "area_Å²": {"r²SCAN": 2.77, "LDA": 2.73, "PBE0": 2.77, "ωB97M-V": 2.77, "Hartree–Fock": 2.82, "MP2": 2.76, "CCSD(T)": 2.77, "ZBL": 3.36, "Kr–C": 3.38, "Molière": 3.94}, "formulas'_errors_in_%_of_r²SCAN's_area": {"ZBL": 21.0, "Kr–C": 22.0, "Molière": 42.1}, "nuclear_stopping": {"F on Rh": {"energy_in_the_laboratory_eV": 118, "eV_Å²": {"r²SCAN": 86.4, "ZBL": 105.0}}, "Rh on F": {"energy_in_the_laboratory_eV": 642, "eV_Å²": {"r²SCAN": 468.0, "ZBL": 566.0}}}}, {"energy_eV": 300, "area_Å²": {"r²SCAN": 1.67, "LDA": 1.66, "PBE0": 1.67, "ωB97M-V": 1.67, "Hartree–Fock": 1.67, "MP2": 1.67, "CCSD(T)": 1.67, "ZBL": 1.87, "Kr–C": 1.89, "Molière": 2.25}, "formulas'_errors_in_%_of_r²SCAN's_area": {"ZBL": 11.9, "Kr–C": 13.4, "Molière": 34.5}, "nuclear_stopping": {"F on Rh": {"energy_in_the_laboratory_eV": 355, "eV_Å²": {"r²SCAN": 156.0, "ZBL": 175.0}}, "Rh on F": {"energy_in_the_laboratory_eV": 1925, "eV_Å²": {"r²SCAN": 845.0, "ZBL": 946.0}}}}, {"energy_eV": 1000, "area_Å²": {"r²SCAN": 0.869, "LDA": 0.865, "PBE0": 0.868, "ωB97M-V": 0.868, "Hartree–Fock": 0.868, "MP2": 0.868, "CCSD(T)": 0.868, "ZBL": 0.887, "Kr–C": 0.902, "Molière": 1.04}, "formulas'_errors_in_%_of_r²SCAN's_area": {"ZBL": 2.2, "Kr–C": 3.9, "Molière": 19.8}, "nuclear_stopping": {"F on Rh": {"energy_in_the_laboratory_eV": 1185, "eV_Å²": {"r²SCAN": 271.0, "ZBL": 277.0}}, "Rh on F": {"energy_in_the_laboratory_eV": 6417, "eV_Å²": {"r²SCAN": 1470.0, "ZBL": 1500.0}}}}, {"energy_eV": 3000, "area_Å²": {"r²SCAN": 0.404, "LDA": 0.403, "PBE0": 0.404, "ωB97M-V": 0.404, "Hartree–Fock": 0.405, "MP2": 0.404, "CCSD(T)": 0.404, "ZBL": 0.404, "Kr–C": 0.409, "Molière": 0.437}, "formulas'_errors_in_%_of_r²SCAN's_area": {"ZBL": -0.2, "Kr–C": 1.1, "Molière": 8.0}, "nuclear_stopping": {"F on Rh": {"energy_in_the_laboratory_eV": 3554, "eV_Å²": {"r²SCAN": 378.0, "ZBL": 377.0}}, "Rh on F": {"energy_in_the_laboratory_eV": 19250, "eV_Å²": {"r²SCAN": 2050.0, "ZBL": 2040.0}}}}]}, "electronic_states": {"about": "In r²SCAN. The screening is the energy as a share of the bare nuclei's repulsion. The spin is the excess of electrons with one spin over those with the other, or 2S. Where S² is well over S(S + 1), the determinant mixes several spin states, and its spin needn't be the true ground state's. Other methods' spins are given where their lowest configuration's differs. A dipole is positive if the second atom's end is. The next configuration's energy is over the lowest's, and is given only where one that was run lies within 1 eV. It has to differ in its numbers of σ, π, δ or φ electrons, or of doubly filled orbitals.", "values": [{"distance_Å": 0.2, "screening": 0.262, "electrons": "24 σ, 22 π, 8 δ", "spin": 2, "S²": 2.02, "highest_filled_level_eV": -5.47, "dipole_D": -1.02, "starts_tried": 11}, {"distance_Å": 0.25, "screening": 0.203, "electrons": "23 σ, 23 π, 8 δ", "spin": 2, "S²": 2.01, "highest_filled_level_eV": -3.86, "dipole_D": 1.85, "next_configuration_eV": 0.15, "starts_tried": 18}, {"distance_Å": 0.3, "screening": 0.159, "electrons": "23 σ, 23 π, 8 δ", "spin": 2, "S²": 2.01, "highest_filled_level_eV": -4.23, "dipole_D": 1.47, "starts_tried": 18}, {"distance_Å": 0.35, "screening": 0.126, "electrons": "23 σ, 23 π, 8 δ", "spin": 2, "S²": 2.01, "highest_filled_level_eV": -4.48, "dipole_D": 1.49, "starts_tried": 18}, {"distance_Å": 0.4, "screening": 0.103, "electrons": "23 σ, 23 π, 8 δ", "spin": 2, "S²": 2.01, "highest_filled_level_eV": -4.51, "dipole_D": 1.37, "next_configuration_eV": 0.96, "starts_tried": 16}, {"distance_Å": 0.45, "screening": 0.0845, "electrons": "23 σ, 23 π, 8 δ", "spin": 2, "S²": 2.01, "highest_filled_level_eV": -4.35, "dipole_D": 0.86, "next_configuration_eV": 0.39, "starts_tried": 16}, {"distance_Å": 0.5, "screening": 0.0689, "electrons": "24 σ, 22 π, 8 δ", "spin": 2, "S²": 2.1, "highest_filled_level_eV": -5.2, "dipole_D": -2.0, "starts_tried": 14}, {"distance_Å": 0.6, "screening": 0.0444, "electrons": "24 σ, 22 π, 8 δ", "spin": 2, "S²": 2.08, "highest_filled_level_eV": -5.32, "dipole_D": -1.34, "starts_tried": 14}, {"distance_Å": 0.7, "screening": 0.0288, "electrons": "24 σ, 22 π, 8 δ", "spin": 2, "S²": 2.05, "highest_filled_level_eV": -5.09, "dipole_D": -2.04, "starts_tried": 13}, {"distance_Å": 0.8, "screening": 0.0191, "electrons": "24 σ, 22 π, 8 δ", "spin": 2, "S²": 2.01, "highest_filled_level_eV": -4.84, "dipole_D": -2.94, "next_configuration_eV": 0.88, "starts_tried": 13}, {"distance_Å": 0.9, "screening": 0.0129, "electrons": "24 σ, 22 π, 8 δ", "spin": 2, "S²": 2.0, "highest_filled_level_eV": -4.64, "dipole_D": -3.58, "next_configuration_eV": 0.99, "starts_tried": 15}, {"distance_Å": 1.0, "screening": 0.00852, "electrons": "24 σ, 22 π, 8 δ", "spin": 2, "S²": 2.01, "highest_filled_level_eV": -4.52, "dipole_D": -3.46, "starts_tried": 10}, {"distance_Å": 1.1, "screening": 0.00541, "electrons": "24 σ, 22 π, 8 δ", "spin": 2, "S²": 2.02, "highest_filled_level_eV": -4.57, "dipole_D": -2.7, "next_configuration_eV": 0.98, "starts_tried": 10}, {"distance_Å": 1.2, "screening": 0.00317, "electrons": "24 σ, 22 π, 8 δ", "spin": 2, "S²": 2.02, "highest_filled_level_eV": -4.71, "dipole_D": -1.69, "next_configuration_eV": 0.64, "starts_tried": 13}, {"distance_Å": 1.3, "screening": 0.00161, "electrons": "24 σ, 22 π, 8 δ", "spin": 2, "S²": 2.02, "highest_filled_level_eV": -4.84, "dipole_D": -0.58, "next_configuration_eV": 0.31, "starts_tried": 18}, {"distance_Å": 1.4, "screening": 0.000531, "electrons": "24 σ, 22 π, 8 δ", "spin": 2, "S²": 2.02, "highest_filled_level_eV": -4.93, "dipole_D": 0.53, "next_configuration_eV": 0.07, "starts_tried": 18}, {"distance_Å": 1.5, "screening": -0.000208, "electrons": "23 σ, 23 π, 8 δ", "spin": 2, "S²": 2.02, "highest_filled_level_eV": -4.57, "dipole_D": 1.23, "next_configuration_eV": 0.07, "starts_tried": 18}, {"distance_Å": 1.6, "screening": -0.000703, "electrons": "23 σ, 23 π, 8 δ", "spin": 2, "S²": 2.02, "highest_filled_level_eV": -4.89, "dipole_D": 2.15, "next_configuration_eV": 0.14, "starts_tried": 19}]}, "convergence_with_the_basis": [{"distance_Å": 0.3, "r²SCAN_eV": {"double_zeta": 3101.4, "triple_zeta": 3084.5, "quadruple_zeta": 3083.1}, "triple_over_quadruple_in_%": 0.0}, {"distance_Å": 0.7, "r²SCAN_eV": {"double_zeta": 244.1, "triple_zeta": 239.7, "quadruple_zeta": 239.0}, "triple_over_quadruple_in_%": 0.3}, {"distance_Å": 1.1, "r²SCAN_eV": {"double_zeta": 29.33, "triple_zeta": 28.66, "quadruple_zeta": 28.58}, "triple_over_quadruple_in_%": 0.3}, {"distance_Å": 1.4, "r²SCAN_eV": {"double_zeta": 2.414, "triple_zeta": 2.213, "quadruple_zeta": 2.21}, "triple_over_quadruple_in_%": 0.1}], "against_VASP": {"about": "How close VASP's PAW files can come. These are other runs than those above: r²SCAN without spin and with Fermi smearing of 0.3 eV, for the pair and its atoms, so that both codes treat spin and occupations alike. The values are free energies. VASP had its PBE-made files, a cubic box of 11 Å and the stated cutoff. Its error is against PySCF with all electrons, and includes those of its frozen cores, its overlapping spheres, its cutoff and its box, and that of PySCF's basis. The box's reached 3.5% in tests with Cs, at 3 eV. VASP's error is given as a percentage only where the all-electron repulsion is over 3 eV. A null is a run that didn't converge or finish, as VASP's may not where its spheres overlap far.", "values": [{"distance_Å": 0.8, "all_electrons_eV": 138.6, "VASP_eV": {"F and Rh at 400 eV": 120.0, "F and Rh_pv at 400 eV": 182.1, "F_h_GW and Rh_sv_GW at 900 eV": 151.0}, "error_in_%": {"F and Rh at 400 eV": -13.4, "F and Rh_pv at 400 eV": 31.5, "F_h_GW and Rh_sv_GW at 900 eV": 9.0}}, {"distance_Å": 0.9, "all_electrons_eV": 82.6, "VASP_eV": {"F and Rh at 400 eV": 73.82, "F and Rh_pv at 400 eV": 105.6, "F_h_GW and Rh_sv_GW at 900 eV": 86.86}, "error_in_%": {"F and Rh at 400 eV": -10.6, "F and Rh_pv at 400 eV": 27.8, "F_h_GW and Rh_sv_GW at 900 eV": 5.2}}, {"distance_Å": 1.0, "all_electrons_eV": 49.13, "VASP_eV": {"F and Rh at 400 eV": 44.25, "F and Rh_pv at 400 eV": 59.04, "F_h_GW and Rh_sv_GW at 900 eV": 51.05}, "error_in_%": {"F and Rh at 400 eV": -9.9, "F and Rh_pv at 400 eV": 20.2, "F_h_GW and Rh_sv_GW at 900 eV": 3.9}}, {"distance_Å": 1.1, "all_electrons_eV": 28.16, "VASP_eV": {"F and Rh at 400 eV": 25.05, "F and Rh_pv at 400 eV": 31.55, "F_h_GW and Rh_sv_GW at 900 eV": 29.08}, "error_in_%": {"F and Rh at 400 eV": -11.0, "F and Rh_pv at 400 eV": 12.0, "F_h_GW and Rh_sv_GW at 900 eV": 3.3}}, {"distance_Å": 1.2, "all_electrons_eV": 14.85, "VASP_eV": {"F and Rh at 400 eV": 12.99, "F and Rh_pv at 400 eV": 15.84, "F_h_GW and Rh_sv_GW at 900 eV": 15.22}, "error_in_%": {"F and Rh at 400 eV": -12.5, "F and Rh_pv at 400 eV": 6.7, "F_h_GW and Rh_sv_GW at 900 eV": 2.5}}, {"distance_Å": 1.3, "all_electrons_eV": 6.473, "VASP_eV": {"F and Rh at 400 eV": 5.593, "F and Rh_pv at 400 eV": 6.86, "F_h_GW and Rh_sv_GW at 900 eV": 6.617}, "error_in_%": {"F and Rh at 400 eV": -13.6, "F and Rh_pv at 400 eV": 6.0, "F_h_GW and Rh_sv_GW at 900 eV": 2.2}}, {"distance_Å": 1.4, "all_electrons_eV": 1.327, "VASP_eV": {"F and Rh at 400 eV": 1.062, "F and Rh_pv at 400 eV": 1.587, "F_h_GW and Rh_sv_GW at 900 eV": 1.391}}, {"distance_Å": 1.5, "all_electrons_eV": -1.731, "VASP_eV": {"F and Rh at 400 eV": -1.731, "F and Rh_pv at 400 eV": -1.549, "F_h_GW and Rh_sv_GW at 900 eV": -1.698}}, {"distance_Å": 1.6, "all_electrons_eV": -3.459, "VASP_eV": {"F and Rh at 400 eV": -3.398, "F and Rh_pv at 400 eV": -3.348, "F_h_GW and Rh_sv_GW at 900 eV": -3.438}}, {"distance_Å": 1.8, "all_electrons_eV": -4.736, "VASP_eV": {"F and Rh at 400 eV": -4.712, "F and Rh_pv at 400 eV": -4.691, "F_h_GW and Rh_sv_GW at 900 eV": -4.722}}, {"distance_Å": 2.0, "all_electrons_eV": -4.702, "VASP_eV": {"F and Rh at 400 eV": -4.705, "F and Rh_pv at 400 eV": -4.681, "F_h_GW and Rh_sv_GW at 900 eV": -4.689}}]}, "run_times": ["a free atom's levels in PySCF, in r²SCAN and then Hartree–Fock, to choose its frozen core, 2 runs (1 atoms): 3 to 23 s each on 16 vCPUs (AMD EPYC).", "all-electron runs of a free atom in PySCF: a search of its configurations in r²SCAN, and then LDA, PBE0, ωB97M-V, Hartree–Fock, MP2 and CCSD(T), 2 runs (1 atoms): 6 to 180 s each on 16 vCPUs (AMD EPYC).", "all-electron runs of the pair at each distance in PySCF: a search of its configurations in r²SCAN, and then LDA, PBE0, ωB97M-V, Hartree–Fock, MP2 and CCSD(T) (2 atoms): 2,045 s on 32 vCPUs (AMD EPYC).", "a search of the pair's configurations, in all-electron Hartree–Fock in PySCF (2 atoms): 400 s on 16 vCPUs (Intel Xeon).", "all-electron runs of a free atom in PySCF, from each high-spin filling of its s and d orbitals: r²SCAN, LDA, PBE0, ωB97M-V, Hartree–Fock, MP2 and CCSD(T) (1 atoms): 327 s on 16 vCPUs (Intel Xeon).", "all-electron r²SCAN single points without spin in PySCF, of the pair and its atoms (2 atoms): 53 s on 16 vCPUs (AMD EPYC)."]}